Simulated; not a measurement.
{"formula": "BaCu2HfS4", "space_group": "I222", "property": "Bader charges", "method": {"name": "r²SCAN, with Bader's analysis of the density", "program": "our DFT code", "known_error": "In our tests on over 100 crystals, our DFT code's and VASP's mean charges of an element differed by 0.01 e in the median, and by about 0.3 e at most, in perchlorates, where our DFT code's match a calculation with all the electrons."}, "notes": ["A Bader charge is not an oxidation state: in a salt it's usually smaller, and in an alloy it also counts how the atoms share the space.", "Our own script averages the atoms' charges, and gives any maximum of the density on a bond between two like atoms of a non-metal or metalloid to those atoms.", "The values leave out spin–orbit coupling.", "The remaining notes are on the crystal's structure and ground state.", "r²SCAN puts Cu's and Ag's filled d levels too high, so such a compound's gap is typically 0.6 to 1.1 eV too narrow, and can close."], "values": {"mean_charges_e": {"Ba": 1.55, "Cu": 0.39, "Hf": 2.13, "S": -1.12}, "mean_basin_volumes_Å3": {"Ba": 27.6, "Cu": 16.1, "Hf": 14.2, "S": 29.3}}, "structure": {"cell": {"a": 6.151, "b": 7.516, "c": 8.329}, "sites": [["Ba", "2a", 0, 0, 0], ["Cu", "4j", 0, 0.5, 0.1496], ["Hf", "2c", 0, 0, 0.5], ["S", "8k", 0.2227, 0.1786, 0.326]], "relaxed_in": "r²SCAN", "starting_structure": "a calculated one from the Alexandria database"}, "ground_state": {"method": "r²SCAN", "program": "our DFT code", "energy_above_hull_meV_per_atom": 83, "magnetic_order": "none"}, "run_times": {"this_property": ["Our DFT code, r²SCAN single point with Bader charges (8 atoms, 6×6×6 k-mesh): 25 s on 4 vCPUs (AMD EPYC)."]}}